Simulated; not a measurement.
{"series": "Al(CH2CHCH2)I* → AlI* + CH2CHCH2*, on the clean faces of conductors", "what_changes": "the face", "about": "These values are gathered from the members' own records, and the series may have further members that aren't given here. A pair of members is compared in the methods that have both. The methods disagree on it if two put it in opposite orders, each by more than any stated margin, and it's otherwise too close to tell if one is within that margin. Signs are counted likewise. A percentage is null where the mean size is within the margin. Agreement between methods doesn't show that they're right.", "quantities": [{"quantity": "the reaction's energy, in eV", "methods_and_checks": ["Plane-wave PAW DFT. rev-vdW-DF2 made the structures and vibrations, from starts that learned potentials proposed, and r²SCAN+rVV10, optB88-vdW and RPBE are single points on those structures. optB88-vdW is close kin to rev-vdW-DF2, so their agreement shows little, and RPBE has no dispersion, so it binds large fragments too weakly. A star marks what is adsorbed. Each fragment is alone in its cell on a clean face, where a film that grows is crowded and rough. Energies are electronic, with no zero-point energy unless they say so. Against 9 binding energies of H, O and small molecules on Ru, Rh and Ir, derived from measurements, the mean absolute error was 0.33 eV (29% of the mean size) in rev-vdW-DF2, 0.49 (43%) in r²SCAN+rVV10, 0.33 (29%) in optB88-vdW and 0.29 (25%) in RPBE. In rev-vdW-DF2, all of them were too strong. RPBE's error is mostly that of NH₃ and two alkanes, which it binds too weakly or not at all. In rev-vdW-DF2, 7 differences between them of over 0.2 eV (0.61 on average) were 25% off, and 100% had the right sign. So rev-vdW-DF2 missed our pass mark (0.2 eV and 25%, with differences under 50% off and 85% right in sign). Trends between faces are barely tested. No measured case had a halogen, a precursor or a large ligand, or was on Mo or a compound. In all 26 whole reactions that were checked against tabulated enthalpies (of metal halides, carbonyls and RuO₄), all four methods put the way from the gaseous precursor to the film too far uphill, by a mean 1.6 to 1.9 eV a molecule (47% to 57% of the mean size). Their spread doesn't show this error, and how it's shared among the steps is unknown."], "members": [{"member": "CoAl(110)", "rev-vdW-DF2": -0.15, "r²SCAN+rVV10": -0.12, "optB88-vdW": -0.2, "RPBE": -0.42}, {"member": "IrAl(110)", "rev-vdW-DF2": -0.44, "r²SCAN+rVV10": -0.47, "optB88-vdW": -0.38, "RPBE": -0.52}, {"member": "NiAl(100)", "rev-vdW-DF2": -0.7, "r²SCAN+rVV10": -0.79, "optB88-vdW": -0.71, "RPBE": -1.03}, {"member": "NiAl(110)", "rev-vdW-DF2": 0.28, "r²SCAN+rVV10": 0.19, "optB88-vdW": 0.36, "RPBE": 0.3}, {"member": "Ni₂Al₃(10-11)", "rev-vdW-DF2": -0.25, "r²SCAN+rVV10": -0.18, "optB88-vdW": -0.31, "RPBE": -0.54}, {"member": "RhAl(110)", "rev-vdW-DF2": -0.27, "r²SCAN+rVV10": -0.26, "optB88-vdW": -0.25, "RPBE": -0.5}], "agreement": {"margin": 0.05, "all methods but RPBE": {"on_each_member's_sign": {"agree": 6, "disagree": 0}, "on_each_pair's_order": {"agree": 13, "disagree": 1, "too_close_to_tell": 1}}, "all methods": {"on_each_member's_sign": {"agree": 6, "disagree": 0}, "on_each_pair's_order": {"agree": 11, "disagree": 1, "too_close_to_tell": 3}}, "r²SCAN+rVV10 against rev-vdW-DF2": {"on_each_member's_sign": {"agree": 6, "disagree": 0}, "on_each_pair's_order": {"agree": 14, "disagree": 0, "too_close_to_tell": 1}, "mean_difference": -0.0167, "mean_absolute_difference_as_percent_of_the_mean_size": 15.3, "mean_absolute_difference_in_changes_between_members_as_percent_of_their_mean_size": 20.7}, "optB88-vdW against rev-vdW-DF2": {"on_each_member's_sign": {"agree": 6, "disagree": 0}, "on_each_pair's_order": {"agree": 13, "disagree": 0, "too_close_to_tell": 2}, "mean_difference": 0.00667, "mean_absolute_difference_as_percent_of_the_mean_size": 13.4, "mean_absolute_difference_in_changes_between_members_as_percent_of_their_mean_size": 18.3}, "RPBE against rev-vdW-DF2": {"on_each_member's_sign": {"agree": 6, "disagree": 0}, "on_each_pair's_order": {"agree": 12, "disagree": 0, "too_close_to_tell": 3}, "mean_difference": -0.197, "mean_absolute_difference_as_percent_of_the_mean_size": 58.4, "mean_absolute_difference_in_changes_between_members_as_percent_of_their_mean_size": 41.8}}}, {"quantity": "the barrier, as the rise from the reactants to the highest of them, the top and the products, in eV", "methods_and_checks": ["Plane-wave PAW DFT. rev-vdW-DF2 made the structures and vibrations, from starts that learned potentials proposed, and r²SCAN+rVV10, optB88-vdW and RPBE are single points on those structures. optB88-vdW is close kin to rev-vdW-DF2, so their agreement shows little, and RPBE has no dispersion, so it binds large fragments too weakly. A star marks what is adsorbed. Each fragment is alone in its cell on a clean face, where a film that grows is crowded and rough. Energies are electronic, with no zero-point energy unless they say so. Against 15 barriers of small molecules on Ru, Rh, Ir and NiAl, derived from measurements (three are those of functionals that match molecular beams, one of them RPBE), the mean absolute error was 0.41 eV (46% of the mean size) in rev-vdW-DF2, 0.50 (55%) in r²SCAN+rVV10, 0.35 (39%) in optB88-vdW and 0.16 (18%) in RPBE. On average rev-vdW-DF2 put the 7 from the gas 0.56 eV (77%) too low, the 5 splittings on the surface 0.29 eV (31%) too low and the 3 recombinations 0.28 eV (22%) too high. In rev-vdW-DF2, 29 differences between them of over 0.2 eV (0.87 on average) were 58% off, and 86% had the right sign. So rev-vdW-DF2 missed our pass mark (0.2 eV and 25%, with differences under 50% off and 85% right in sign). RPBE met it. Trends between faces are barely tested. No measured case had a halogen, a precursor or a large ligand, or was on Mo or a silicide. In all 26 whole reactions that were checked against tabulated enthalpies (of metal halides, carbonyls and RuO₄), all four methods put the way from the gaseous precursor to the film too far uphill, by a mean 1.6 to 1.9 eV a molecule (47% to 57% of the mean size). Their spread doesn't show this error, and how it's shared among the steps is unknown."], "members": [{"member": "CoAl(110)", "rev-vdW-DF2": 0.29, "r²SCAN+rVV10": 0.37, "optB88-vdW": 0.24, "RPBE": 0.08}, {"member": "IrAl(110)", "rev-vdW-DF2": 0.35, "r²SCAN+rVV10": 0.33, "optB88-vdW": 0.39, "RPBE": 0.4}, {"member": "NiAl(100)", "note": "On a rigid slab the saddle has no imaginary mode, so its lowest one is left out of the rates. ", "rev-vdW-DF2": 0.17, "r²SCAN+rVV10": 0.1, "optB88-vdW": 0.25, "RPBE": 0.28}, {"member": "NiAl(110)", "note": "On a rigid slab the saddle has no imaginary mode, so its lowest one is left out of the rates.", "rev-vdW-DF2": 0.43, "r²SCAN+rVV10": 0.28, "optB88-vdW": 0.55, "RPBE": 0.61}, {"member": "Ni₂Al₃(10-11)", "rev-vdW-DF2": 0.77, "r²SCAN+rVV10": 0.84, "optB88-vdW": 0.74, "RPBE": 0.68}, {"member": "RhAl(110)", "rev-vdW-DF2": 0.33, "r²SCAN+rVV10": 0.34, "optB88-vdW": 0.32, "RPBE": 0.19}], "agreement": {"margin": 0.05, "all methods but RPBE": {"on_each_member's_sign": {"agree": 6, "disagree": 0}, "on_each_pair's_order": {"agree": 8, "disagree": 2, "too_close_to_tell": 5}}, "all methods": {"on_each_member's_sign": {"agree": 6, "disagree": 0}, "on_each_pair's_order": {"agree": 7, "disagree": 4, "too_close_to_tell": 4}}, "r²SCAN+rVV10 against rev-vdW-DF2": {"on_each_member's_sign": {"agree": 6, "disagree": 0}, "on_each_pair's_order": {"agree": 9, "disagree": 2, "too_close_to_tell": 4}, "mean_difference": -0.0133, "mean_absolute_difference_as_percent_of_the_mean_size": 17.1, "mean_absolute_difference_in_changes_between_members_as_percent_of_their_mean_size": 46.5}, "optB88-vdW against rev-vdW-DF2": {"on_each_member's_sign": {"agree": 6, "disagree": 0}, "on_each_pair's_order": {"agree": 12, "disagree": 0, "too_close_to_tell": 3}, "mean_difference": 0.025, "mean_absolute_difference_as_percent_of_the_mean_size": 14.1, "mean_absolute_difference_in_changes_between_members_as_percent_of_their_mean_size": 35.8}, "RPBE against rev-vdW-DF2": {"on_each_member's_sign": {"agree": 6, "disagree": 0}, "on_each_pair's_order": {"agree": 11, "disagree": 2, "too_close_to_tell": 2}, "mean_difference": -0.0167, "mean_absolute_difference_as_percent_of_the_mean_size": 33.3, "mean_absolute_difference_in_changes_between_members_as_percent_of_their_mean_size": 82.6}}}]}